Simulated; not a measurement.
{"formula": "TiFe4Au", "space_group": "F-43m", "property": "plasma frequency and Fermi velocity", "method": {"name": "r²SCAN", "program": "The DFT code and BoltzTraP2 26.3.1", "known_error": "In our tests on 28 metals, its plasma frequencies missed the measured ones by 13% in the median and were mostly too high, most of all in the magnets Fe and FeSn, at 1.7 and 2.6 times the measured."}, "notes": ["BoltzTraP2 interpolated the bands from 104 irreducible k-points. The sums over the Fermi surface are at 300 K, without spin–orbit coupling. The plasma frequency is Drude's, unscreened. All electrons are taken to have one mean free path λ, which isn't calculated. Correlations that make electrons heavier are left out.", "These are the figures of the magnetic order that is given, and can change much with that order.", "The remaining notes are on the crystal's structure and ground state.", "r²SCAN puts the magnetic metals Cr, Fe and Co too low in energy beside many of their compounds, so one that has been made can seem unstable, most of all where that element is among its competing phases.", "r²SCAN can give a metal moments that are too large, or that the real one lacks, and can choose the wrong order."], "structure": {"cell": {"a": 6.859}, "sites": [["Ti", "4a", 0, 0, 0], ["Fe", "16e", 0.6263, 0.6263, 0.6263], ["Au", "4c", 0.25, 0.25, 0.25]], "relaxed_in": "r²SCAN", "starting_structure": "a calculated one from the Alexandria database"}, "values": {"plasma_frequency_eV": 3.42, "rms_fermi_velocity_1e5_m_per_s": 3.74, "resistivity_times_mean_free_path_1e-16_ohm_m2": 20.7, "spin_polarisation_of_current_percent": 63}, "ground_state": {"method": "r²SCAN", "program": "dft", "energy_above_hull_meV_per_atom": 69, "magnetic_order": "ferrimagnetic"}, "notes_on_the_results": {"notes": ["The mean plasma frequency is 3.08 eV for the majority spin and 1.48 eV for the minority spin, which add in squares. In these sums the two spins have 0.14 and 0.29 states per eV and atom, with root-mean-square velocities of 5.99 and 1.95 × 10⁵ m/s. With one relaxation time, the current's spin polarisation is 63%, in favour of the majority spin."]}, "run_times": {"this_property": ["r²SCAN single point with band energies, 2 runs (6 atoms, 10×10×10 k-mesh, spin-polarised): 23 s (bands at 45 k-points) and 29 s (bands at 104 k-points) on 4 vCPUs (AMD EPYC).", "r²SCAN single point with band energies (6 atoms, 10×10×10 k-mesh, bands at 320 k-points, spin-polarised): 22 s on 16 vCPUs (AMD EPYC).", "BoltzTraP2, band interpolation and Boltzmann transport, 2 runs (6 atoms, 9 bands): 14 s (45 irreducible k-points) and 14 s (104 irreducible k-points) on 4 vCPUs (AMD EPYC).", "Together these used 11 vCPU-minutes."]}}